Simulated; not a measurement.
{"formula": "Ca2CuF6", "space_group": "P4_2/mnm", "property": "effective masses", "method": {"name": "r²SCAN without spin–orbit coupling or phonons, as the bare bands' conductivity masses, averaged over each edge's carriers at 300 K", "program": "The DFT code and BoltzTraP2 26.3.1"}, "notes": ["A carrier's mass is the harmonic mean over directions.", "The distance to the next band is the least at one k-point, among the states within 0.1 eV of the edge.", "A density-of-states mass is that of one band with both spins which would hold as many carriers.", "Spin–orbit coupling splits a degenerate valence top, and can make the holes' density-of-states mass lighter.", "The moments are held in their order, which a real crystal may have lost at 300 K. Another order, even of nearly the same energy, can halve or double a heavy mass.", "Values are capped at 50 mₑ. A heavier mass is only rough, and the interpolation's noise can make it far too light.", "The remaining notes are on the crystal's structure and ground state.", "r²SCAN can choose the wrong magnetic order, or give one to a crystal that really has none."], "caution": "Some of these results are doubtful; see the notes after them.", "values": {"electron_mass_mₑ": 15, "electron_masses_by_direction_mₑ": {"in the ab plane": 10, "along c": "over 50"}, "electron_density_of_states_mass_mₑ": 9.5, "effective_density_of_conduction_states_at_300_K_per_cm3": 7.4e+20, "conduction_bottom_at": "Γ", "distance_to_the_next_conduction_band_of_its_spin_eV": 0.0, "distance_to_the_conduction_bottom_of_the_other_spin_eV": 3.46, "hole_mass_mₑ": 39, "hole_masses_by_direction_mₑ": {"in the ab plane": 26, "along c": "over 50"}, "hole_density_of_states_mass_mₑ": 26, "effective_density_of_valence_states_at_300_K_per_cm3": 3.2e+21, "valence_top_at": "Z", "distance_to_the_next_valence_band_of_its_spin_eV": 0.0, "distance_to_the_valence_top_of_the_other_spin_eV": 0.72}, "structure": {"cell": {"a": 4.955, "c": 10.362}, "sites": [["Ca", "4e", 0, 0, 0.3339], ["Cu", "2a", 0, 0, 0], ["F", "4f", 0.2753, 0.2753, 0], ["F", "8j", 0.313, 0.313, 0.3421]], "relaxed_in": "r²SCAN", "starting_structure": "a calculated one from the Alexandria database"}, "ground_state": {"method": "r²SCAN", "program": "dft", "energy_above_hull_meV_per_atom": 104, "magnetic_order": "ferromagnetic", "kind_of_order_is_decided_in_this_method": false}, "notes_on_the_results": {"notes": ["Electrons, whose edge lies at Γ: 10.2 mₑ in the ab plane and 160 along c, with a harmonic mean of 14.9. Their density-of-states mass, that of one band with both spins which would hold as many carriers as all their valleys do, is 9.55 mₑ. At the edge's own wavevector, the next band of its spin lies 0.04 eV higher. Among the states within 0.1 eV of the edge, that vertical distance falls to zero. The other spin's edge lies about 3.46 eV higher.", "The valence band comes within 0.02 eV of its top at Γ too.", "Holes, whose edge lies at Z: 26.1 mₑ in the ab plane and over 1900 along c, with a harmonic mean of 38.9. Their band comes within 0.02 eV of that edge at Γ, where the gap counts as direct. Their density-of-states mass, that of one band with both spins which would hold as many carriers as all their valleys do, is 25.6 mₑ. Two bands of one spin meet at the edge, to within 5 meV. The other spin's edge lies about 0.72 eV lower.", "The gap of these bands, 1.11 eV, is well under HSE06's, 4.48, but HSE06 can overstate the gaps of such compounds, so either may be the nearer.", "The remaining notes are on the crystal's structure and ground state.", "Another structure of this formula, one built by analogy with a form of Sr₂CuF₆, in space group Cmce, lies 100 meV per atom below the crystal.", "The magnetic order is undecided, since the lowest states are too close to rank with confidence.", "The gap depends on the order: in r²SCAN and on the same k-points, another state, with opposed spins and no net moment, has a gap that is 0.09 eV wider.", "Without a U, the gap in r²SCAN of a compound with moments on an open d shell can be several times too narrow."], "on_the_method": {"known_error": "We have no test on magnets or on bands as narrow as its electrons' and holes', whose masses depend strongly on the functional, and whose real carriers often hop as small polarons."}}, "run_times": {"this_property": ["r²SCAN single point with band energies, 4 runs (18 atoms, 144 k-points, spin-polarised): from 15 s (bands at 30 k-points) to 55 s (bands at 320 k-points) on 16 vCPUs (AMD EPYC), summing to 2.5 min.", "r²SCAN single point with band energies (18 atoms, 144 k-points, bands at 1 k-point, spin-polarised): 27 s on 4 vCPUs (AMD EPYC).", "BoltzTraP2, band interpolation and Boltzmann transport (18 atoms, 4 bands, 129 irreducible k-points): 3 s on 4 vCPUs (AMD EPYC).", "Together these used 41 vCPU-minutes."]}}